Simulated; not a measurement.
{"formula": "NiBi3Te", "space_group": "P2_1/m", "property": "relaxed structure and formation energy", "method": {"name": "r²SCAN+rVV10", "program": "dft", "known_error": "On layered crystals in our tests, it missed measured formation enthalpies by 0.08 eV per atom and volumes by 1.9% on average. Its competing phases and elements may have used any of our builds. Put on one zero, their energies agreed within 0.13 meV per atom in nine of ten, but about one magnetic run in fifty ended in another state."}, "notes": ["A learned potential took the relaxation's first steps, and DFT finished it. No distortion of lower symmetry was looked for, except any that an order of spins or orbitals brings, so the crystal may be unstable against one.", "The values with spin–orbit coupling rest on a further run, with no atom moved. All the others leave it out. In our tests on four compounds of Pb, formation energies lay 0.12 eV per atom below measured enthalpies on average without the coupling, and 0.03 below with it.", "The hull is built from a list of measured and predicted phases of these elements, in the same method. Most of those were relaxed by a learned potential and then loosely by DFT, which in a few left the potential's cell as it was.", "In our tests the cohesive energies of 22 transition metals missed by 0.4 eV per atom on average, and a compound carries its elements' errors in proportion.", "Without spin–orbit coupling, which lowers free atoms of Tl, Pb, Bi and Po, the cohesive energy is too high.", "The states at the Fermi level are averaged over about 0.1 eV.", "A label such as Bi1 counts that element's sites, in the structure's order.", "The formation energy is relative to ferromagnetic fcc Ni, rhombohedral Bi and trigonal Te.", "Our list of phases has no other structure of this formula, so none was compared."], "values": {"formation_energy_eV_per_atom": -0.038, "energy_above_hull_meV_per_atom": 68, "cohesive_energy_eV_per_atom": 3.05, "band_gap_eV": 0.0, "states_at_fermi_level_per_eV_per_atom": 0.37, "unenhanced_sommerfeld_coefficient_mJ_per_K2_per_mol_of_atoms": 0.87, "density_g_per_cm3": 9.6, "volume_Å3_per_atom": 28.13, "magnetic_order": "none", "formation_energy_with_spin_orbit_eV_per_atom": 0.007, "band_gap_with_spin_orbit_eV": 0.0, "states_at_fermi_level_with_spin_orbit_per_eV_per_atom": 0.4, "dimensions_of_bonding": 2, "is_polar": false, "nearest_neighbours_Å": {"Ni–Ni": 2.66, "Ni–Bi": 2.7, "Bi–Te": 3.09}, "neighbours": {"Ni": "2 Ni at 2.66 Å and 7 Bi at 2.70 to 2.83 Å", "Bi1": "1 Ni at 2.71 Å and 2 Te at 3.09 Å [1 more Te at 4.32 Å]", "Bi2": "3 Ni (2 at 2.74 and 1 at 2.83 Å), 1 Te at 3.32 Å and 5 Bi (2 at 3.37, 1 at 3.43 and 2 at 3.45 Å)", "Bi3": "3 Ni (1 at 2.70 and 2 at 2.73 Å), 5 Bi (2 at 3.37, 1 at 3.43 and 2 at 3.52 Å) and 3 Te (2 at 3.57 and 1 at 3.62 Å)", "Te": "6 Bi at 3.09 to 3.62 Å"}, "lowest_mixture_of_other_formulas": [{"formula": "BiNiTe", "space_group": "Pmn2_1", "share_of_atoms": 0.6, "formation_energy_eV_per_atom": -0.177, "structure_is_from": "OQMD"}, {"formula": "Bi", "share_of_atoms": 0.4}], "energy_above_that_mixture_meV_per_atom": 68}, "structure": {"cell": {"a": 8.301, "b": 4.133, "c": 8.99, "beta": 114.22}, "sites": [["Ni", "2e", 0.0275, 0.25, 0.4198], ["Bi", "2e", 0.1271, 0.25, 0.1677], ["Bi", "2e", 0.1697, 0.25, 0.7654], ["Bi", "2e", 0.738, 0.25, 0.4854], ["Te", "2e", 0.5869, 0.25, 0.8096]], "relaxed_in": "r²SCAN+rVV10", "before_relaxation": {"source": "a calculated one from the Alexandria database", "space_group": "P2_1/m", "cell": {"a": 8.474, "b": 4.189, "c": 9.053, "beta": 114.68}, "sites": [["Ni", "2e", 0.0259, 0.25, 0.4193], ["Bi", "2e", 0.1269, 0.25, 0.1661], ["Bi", "2e", 0.1707, 0.25, 0.7676], ["Bi", "2e", 0.7383, 0.25, 0.4865], ["Te", "2e", 0.5827, 0.25, 0.7951]]}}, "notes_on_the_results": {"notes": ["Through its 2 Te, Bi1 shares an edge with 1 Bi, and corners with 8 Bi (Bi–Te–Bi 63 to 140°). Through its 1 Te, Bi2 shares corners with 5 Bi (Bi–Te–Bi 58 to 138°). Through its 3 Te, Bi3 shares edges with 3 Bi, and corners with 9 Bi (Bi–Te–Bi 58 to 140°). That count leaves out Ni.", "The strongest bonds, judged by their lengths, form layers, and the shortest contact between those is Bi–Bi at 3.55 Å.", "No lower state came from starting with parallel or opposed spins."]}, "run_times": {"relaxation_and_ground_state": ["The learned potential PET-OMat, first guess at the structure, which DFT may not use (10 atoms): 13 s on 4 vCPUs (AMD EPYC).", "r²SCAN+rVV10 single point, 2 runs (10 atoms): 15 s (32 k-points, spin-polarised) and 17 s (120 k-points, light settings) on 4 vCPUs (AMD EPYC).", "r²SCAN+rVV10 single point, 11 runs (light settings): from 5 s (10 atoms, 140 k-points) to 26 s (20 atoms, 72 k-points, spin-polarised) on 16 vCPUs (AMD EPYC), summing to 2.2 min.", "r²SCAN+rVV10 relaxation, 2 runs (10 atoms): 22 s (324 k-points, 5 steps) and 23 s (144 k-points, 9 steps) on 16 vCPUs (AMD EPYC).", "r²SCAN+rVV10 single point with band energies (10 atoms, 168 k-points, bands at 251 k-points): 20 s on 16 vCPUs (AMD EPYC).", "r²SCAN+rVV10 single point with density of states (10 atoms, 72 k-points, 576-point k-mesh for the density of states): 16 s on 16 vCPUs (AMD EPYC).", "r²SCAN+rVV10+SOC single point with density of states (10 atoms, 72 k-points, 576-point k-mesh for the density of states): 50 s on 16 vCPUs (AMD EPYC).", "Together these used 73 vCPU-minutes."]}}